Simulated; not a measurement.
{"material": "amorphous SiO₂/largely crystalline HfO₂ with an oxide layer of 50% Po and 50% Th", "family": "dipole layers between amorphous silica and largely crystalline hafnia", "design": {"dopant": "Th", "codopant": "Po", "share": 50}, "added_cations_1e14_per_cm2": {"Po": 3.63, "Th": 3.63}, "method": "Learned potentials made this structure. NEP89 quenched the two films, and PET-MAD relaxed them, and then, with every mass set to 25 u, melted the middle of the stack at 5000 K, held it at 3200 K for 4.5 ps, cooled it to 1400 K in 9 ps and then to 100 K, and relaxed it. r²SCAN at 500 eV (PAW, Γ point, dipole correction) then relaxed it for up to 12 steps, towards 0.12 eV/Å. Atoms tagged 0 stayed where the potentials put them, and those tagged 2 moved as one body. The undoped stacks' and crystalline oxides' values were calculated beforehand in the DFT code, with the same PAW files. A threshold shift is the vacuum step of a blank, which is the same stack with a layer of HfO₂, less this stack's.", "check_against_measurements": "This method missed its check: for six elements, differences between mean shifts were 0.32 V off, where 0.25 was allowed and predicting no change gives 0.44. That supports a large change's direction, and not its size. The other quantities are unchecked. No measured shift was compared for Po. No measured shift was compared for Th.", "limits": "There is no silicon channel, gate metal or fixed charge, and the layer was put at the interface by hand. The potentials have no explicit long-range electrostatics. PET-MAD's energies favour large dipoles more than r²SCAN's do, so it probably exaggerates differences between layers. The slab's free faces can set its gap. The melt's height is fixed by an assumed volume for each oxide, which the added thickness mostly repeats.", "note": "This is one small glass. Its step scatters from glass to glass by 0.6 to 1.2 V, depending on the layer, so only the mean of many is a prediction. A state's shares are as the DFT code divides it among the atoms, and another division would give other shares.", "zero_of_the_shifts": "The blank only adds HfO₂ to HfO₂, which should shift nothing, yet its vacuum step lies 0.26 ± 0.05 V from that of the stack with no layer, for an unknown cause. So the zero of these shifts is unsure by about that much, and those from the blank were mostly more negative than the measured ones.", "threshold_shift_of_all_cells_V": {"mean": -0.834, "standard_error": 0.07, "cells": 127, "mean_from_the_stack_with_no_layer": -0.569}, "r2SCAN": {"vacuum_step_hafnia_less_silica_eV": -0.255, "slab_gap_eV": 2.472, "highest_filled_state_shares": {"O": 0.94, "Si": 0.0, "Hf": 0.05, "Th": 0.0, "Po": 0.0}, "lowest_empty_state_shares": {"O": 0.48, "Si": 0.02, "Hf": 0.0, "Th": 0.01, "Po": 0.48}, "threshold_shift_V": -1.316, "largest_force_left_eV_per_angstrom": 0.107, "dopants": {"Po": {"effective_coordination_number": 3.6, "oxygen_bond_angstrom": 2.084, "share_of_its_oxygens_on_Si": 0.4, "share_of_its_oxygens_on_Hf": 0.33}, "Th": {"effective_coordination_number": 5.06, "oxygen_bond_angstrom": 2.332, "share_of_its_oxygens_on_Si": 0.16, "share_of_its_oxygens_on_Hf": 0.63}}, "Si_O_Si_bridges": 43, "oxygens_on_one_Si": 10, "O_O_bonds": 0}, "structure_from_the_learned_potentials": {"cell_angstrom": [10.5, 10.5, 29.0], "elements": "O Si Si O O Si Si O O Si O O O O O O Si Si O O O O O Si O O O O O Si O O Si Si Si O O O O O Si O Si O O Si O Si O O O O O O Si Si Si O Si O Si O O O O O Si Si Si O O O O O O O Hf O O Hf Hf O Hf O Hf O O Hf O O O Hf O O Hf O Hf O O Hf O O O O Hf O O O Hf Hf O O O Hf O Hf O Hf O O O Hf O Hf O Hf O O O Hf O O Hf O O Hf O Hf O O O Hf O O O Th Po Th Po O O O O O Po O O O O Po O Th O Th O O O O", "tags": "011101101001001000001100111100000101100011010011010001100011010011011000122121121211212112122221111211222212211222212111211221121211122122112122111111111111111111111111", "positions_angstrom": [[3.617, 1.126, 7.166], [10.346, 2.858, 10.367], [7.444, 2.274, 10.82], [7.849, 0.917, 9.98], [2.63, 7.328, 5.339], [7.241, 6.146, 11.498], [2.624, 2.391, 11.357], [6.095, 4.151, 5.576], [4.556, 7.499, 13.2], [1.507, 3.139, 5.962], [9.418, 0.23, 5.793], [1.74, 8.298, 9.686], [2.141, 4.634, 5.723], [0.182, 6.115, 5.785], [6.263, 2.963, 9.94], [10.441, 2.784, 5.63], [6.279, 2.517, 5.766], [1.749, 6.162, 6.115], [7.219, 9.412, 6.644], [8.988, 1.961, 7.716], [3.154, 10.252, 14.975], [8.874, 3.02, 11.026], [2.459, 2.173, 5.065], [8.832, 9.543, 6.746], [6.913, 5.043, 12.644], [4.406, 8.704, 10.631], [9.698, 7.044, 13.74], [8.711, 9.622, 16.514], [9.32, 8.074, 6.349], [2.61, 7.685, 8.435], [4.846, 8.746, 6.106], [6.202, 2.205, 7.365], [6.778, 5.261, 6.567], [9.073, 8.182, 12.773], [9.443, 6.507, 6.721], [10.428, 1.372, 9.719], [2.149, 1.954, 16.175], [1.699, 2.822, 7.557], [9.465, 6.393, 8.352], [7.808, 2.2, 5.314], [10.281, 6.89, 15.281], [5.932, 6.472, 10.59], [3.26, 8.761, 5.882], [0.492, 6.234, 10.621], [5.09, 1.649, 5.05], [9.194, 1.832, 6.091], [2.907, 1.916, 9.793], [0.919, 7.75, 10.97], [9.324, 9.931, 8.244], [8.453, 5.666, 10.573], [3.969, 6.852, 8.748], [2.619, 8.9, 7.36], [6.53, 4.688, 8.066], [10.344, 4.118, 9.339], [7.249, 3.586, 13.408], [3.077, 2.262, 8.193], [6.088, 8.315, 7.012], [6.265, 6.781, 6.522], [9.805, 5.592, 9.695], [1.073, 2.952, 11.388], [3.602, 1.123, 5.535], [3.417, 3.674, 12.057], [8.343, 5.433, 6.222], [1.749, 6.509, 7.723], [6.932, 2.307, 12.366], [10.076, 8.503, 11.507], [5.746, 3.326, 8.443], [9.11, 0.874, 8.923], [5.107, 7.546, 9.725], [5.972, 8.356, 8.645], [3.092, 10.142, 5.032], [4.138, 3.494, 8.293], [4.21, 2.545, 19.768], [0.316, 7.829, 21.944], [0.365, 9.58, 23.899], [8.771, 3.563, 13.982], [1.731, 9.578, 22.424], [5.156, 1.389, 15.769], [8.577, 0.735, 19.067], [6.98, 2.572, 22.443], [0.554, 7.918, 19.663], [5.568, 0.826, 21.954], [8.101, 9.285, 18.537], [6.258, 1.954, 18.079], [9.571, 4.322, 23.535], [3.697, 0.59, 17.989], [8.423, 9.576, 23.964], [8.074, 2.72, 18.85], [1.719, 7.654, 18.055], [8.091, 4.321, 22.156], [6.517, 5.491, 16.326], [6.98, 6.072, 22.442], [3.166, 9.576, 23.959], [8.425, 6.076, 23.964], [1.73, 2.577, 22.422], [9.328, 4.579, 18.59], [5.502, 7.785, 19.839], [3.716, 5.389, 14.91], [9.134, 7.438, 19.079], [6.983, 9.574, 22.438], [1.32, 9.666, 20.375], [8.238, 2.913, 16.708], [5.61, 2.572, 23.915], [5.564, 4.321, 21.956], [1.729, 6.078, 22.424], [2.846, 7.829, 22.14], [4.294, 6.078, 19.23], [8.094, 7.824, 22.151], [9.57, 7.824, 23.534], [5.365, 4.326, 19.869], [4.172, 3.813, 17.4], [5.565, 7.817, 21.956], [8.424, 2.571, 23.968], [9.572, 0.825, 23.533], [5.61, 6.07, 23.915], [4.779, 9.971, 16.572], [0.314, 4.327, 21.943], [5.314, 0.71, 19.552], [6.206, 10.058, 17.902], [1.601, 4.222, 18.077], [0.367, 2.578, 23.9], [2.75, 2.427, 18.289], [6.738, 2.678, 20.396], [4.313, 4.326, 23.537], [5.609, 9.574, 23.905], [0.415, 4.212, 19.801], [1.242, 6.043, 20.27], [2.848, 0.826, 22.138], [10.256, 9.576, 18.537], [4.313, 7.825, 23.537], [6.971, 9.411, 20.284], [6.75, 4.389, 18.423], [0.048, 0.831, 19.828], [2.844, 4.33, 22.14], [0.366, 6.076, 23.901], [7.99, 6.037, 17.947], [0.319, 0.832, 21.942], [4.314, 0.824, 23.535], [6.747, 7.623, 18.183], [9.607, 2.657, 20.2], [8.097, 0.824, 22.148], [6.048, 3.333, 16.608], [3.167, 2.577, 23.951], [3.167, 6.079, 23.956], [6.268, 9.285, 15.146], [2.944, 5.996, 17.33], [3.573, 9.074, 12.472], [10.23, 3.289, 15.645], [3.434, 1.793, 14.562], [9.062, 6.473, 16.27], [1.984, 7.773, 12.221], [6.647, 6.022, 20.384], [10.071, 1.044, 15.275], [0.81, 1.459, 18.078], [2.371, 5.075, 13.401], [0.557, 8.273, 15.546], [0.848, 5.633, 15.314], [6.163, 3.466, 14.571], [1.562, 3.39, 14.126], [7.943, 0.191, 15.033], [4.409, 9.414, 19.882], [0.877, 10.156, 16.593], [2.88, 1.086, 12.293], [5.771, 6.961, 14.98], [1.622, 2.535, 20.203], [4.302, 7.899, 16.443], [7.65, 7.541, 12.264], [8.768, 9.582, 13.517]]}, "structure_after_r2SCAN": {"cell_angstrom": [10.5, 10.5, 29.0], "elements": "O Si Si O O Si Si O O Si O O O O O O Si Si O O O O O Si O O O O O Si O O Si Si Si O O O O O Si O Si O O Si O Si O O O O O O Si Si Si O Si O Si O O O O O Si Si Si O O O O O O O Hf O O Hf Hf O Hf O Hf O O Hf O O O Hf O O Hf O Hf O O Hf O O O O Hf O O O Hf Hf O O O Hf O Hf O Hf O O O Hf O Hf O Hf O O O Hf O O Hf O O Hf O Hf O O O Hf O O O Th Po Th Po O O O O O Po O O O O Po O Th O Th O O O O", "tags": "011101101001001000001100111100000101100011010011010001100011010011011000122121121211212112122221111211222212211222212111211221121211122122112122111111111111111111111111", "positions_angstrom": [[3.617, 1.126, 7.166], [10.344, 2.828, 10.328], [7.444, 2.202, 10.763], [7.833, 0.861, 9.922], [2.63, 7.328, 5.339], [7.209, 6.018, 11.407], [2.601, 2.279, 11.321], [6.095, 4.151, 5.576], [4.343, 7.215, 13.173], [1.507, 3.139, 5.962], [9.418, 0.23, 5.793], [1.742, 8.28, 9.688], [2.141, 4.634, 5.723], [0.182, 6.115, 5.785], [6.268, 2.942, 9.925], [10.441, 2.784, 5.63], [6.279, 2.517, 5.766], [1.749, 6.162, 6.115], [7.219, 9.412, 6.644], [8.988, 1.961, 7.716], [3.191, 9.943, 14.685], [8.864, 2.965, 10.971], [2.459, 2.173, 5.065], [8.832, 9.543, 6.746], [6.897, 4.907, 12.557], [4.484, 8.581, 10.701], [9.556, 6.835, 13.516], [8.736, 9.249, 16.268], [9.32, 8.074, 6.349], [2.61, 7.685, 8.435], [4.846, 8.746, 6.106], [6.202, 2.205, 7.365], [6.778, 5.261, 6.567], [8.97, 8.046, 12.608], [9.443, 6.507, 6.721], [10.435, 1.337, 9.701], [2.163, 1.555, 15.951], [1.699, 2.822, 7.557], [9.465, 6.393, 8.352], [7.808, 2.2, 5.314], [10.186, 6.604, 15.028], [5.929, 6.305, 10.459], [3.26, 8.761, 5.882], [0.555, 6.147, 10.562], [5.09, 1.649, 5.05], [9.194, 1.832, 6.091], [2.901, 1.843, 9.757], [0.875, 7.692, 10.928], [9.324, 9.931, 8.244], [8.492, 5.596, 10.559], [3.969, 6.852, 8.748], [2.619, 8.9, 7.36], [6.53, 4.688, 8.066], [10.334, 4.07, 9.281], [7.224, 3.433, 13.322], [3.077, 2.262, 8.193], [6.088, 8.315, 7.012], [6.265, 6.781, 6.522], [9.83, 5.549, 9.665], [1.079, 2.934, 11.335], [3.602, 1.123, 5.535], [3.446, 3.5, 12.032], [8.343, 5.433, 6.222], [1.749, 6.509, 7.723], [6.94, 2.145, 12.294], [9.936, 8.346, 11.313], [5.746, 3.326, 8.443], [9.112, 0.861, 8.91], [5.131, 7.495, 9.713], [5.972, 8.356, 8.645], [3.092, 10.142, 5.032], [4.138, 3.494, 8.293], [4.212, 2.12, 19.549], [0.357, 7.4, 21.652], [0.406, 9.152, 23.607], [8.721, 3.421, 13.925], [1.772, 9.15, 22.132], [5.195, 1.05, 15.503], [8.584, 0.316, 18.807], [7.021, 2.143, 22.151], [0.575, 7.51, 19.397], [5.609, 0.398, 21.662], [8.118, 8.869, 18.269], [6.207, 1.562, 17.862], [9.612, 3.894, 23.243], [3.711, 0.202, 17.727], [8.464, 9.148, 23.672], [8.082, 2.268, 18.574], [1.704, 7.31, 17.756], [8.132, 3.893, 21.864], [6.503, 5.145, 16.157], [7.021, 5.644, 22.15], [3.207, 9.148, 23.667], [8.466, 5.647, 23.672], [1.772, 2.149, 22.13], [9.393, 4.096, 18.145], [5.53, 7.357, 19.572], [3.648, 5.097, 14.822], [9.158, 7.008, 18.83], [7.024, 9.145, 22.146], [1.364, 9.255, 20.081], [8.16, 2.385, 16.424], [5.651, 2.143, 23.623], [5.605, 3.893, 21.664], [1.77, 5.65, 22.132], [2.887, 7.4, 21.848], [4.339, 5.652, 19.013], [8.135, 7.395, 21.859], [9.611, 7.396, 23.242], [5.39, 3.864, 19.61], [4.179, 3.423, 17.212], [5.606, 7.389, 21.664], [8.465, 2.143, 23.676], [9.613, 0.397, 23.241], [5.651, 5.642, 23.623], [4.805, 9.602, 16.339], [0.355, 3.899, 21.651], [5.343, 0.289, 19.315], [6.266, 9.689, 17.608], [1.585, 3.793, 17.742], [0.408, 2.149, 23.608], [2.772, 2.016, 18.054], [6.765, 2.248, 20.123], [4.354, 3.897, 23.245], [5.65, 9.146, 23.614], [0.417, 3.791, 19.498], [1.287, 5.612, 19.932], [2.889, 0.398, 21.846], [10.259, 9.168, 18.299], [4.354, 7.396, 23.245], [6.988, 9.005, 20.002], [6.797, 3.947, 18.175], [0.05, 0.41, 19.577], [2.885, 3.902, 21.848], [0.407, 5.647, 23.609], [7.964, 5.633, 17.759], [0.36, 0.403, 21.65], [4.355, 0.396, 23.243], [6.759, 7.249, 17.904], [9.614, 2.259, 19.922], [8.138, 0.396, 21.856], [6.033, 2.962, 16.395], [3.208, 2.149, 23.659], [3.208, 5.65, 23.664], [6.265, 8.965, 14.892], [2.968, 5.636, 17.166], [3.545, 8.891, 12.508], [10.237, 2.991, 15.575], [3.449, 1.54, 14.385], [9.003, 6.196, 16.054], [1.83, 7.791, 12.242], [6.75, 5.59, 20.054], [10.042, 0.765, 15.106], [0.801, 1.052, 17.828], [2.316, 4.836, 13.338], [0.556, 7.938, 15.251], [0.72, 5.324, 15.02], [6.04, 3.281, 14.377], [1.596, 3.128, 14.049], [7.944, -0.055, 14.92], [4.441, 8.974, 19.533], [0.852, 9.775, 16.353], [2.771, 0.946, 12.238], [5.802, 6.645, 14.795], [1.631, 2.144, 19.912], [4.333, 7.556, 16.257], [7.504, 7.441, 12.166], [8.746, 9.457, 13.328]]}, "run_times": ["melt and quench of 2 cells with the learned potential PET-MAD, 64 runs (168 atoms): 4,283 to 6,099 s each on 4 vCPUs (AMD EPYC).", "r²SCAN relaxation, 128 runs (168 atoms): 510 to 3,477 s each on 16 vCPUs (AMD EPYC, Intel Xeon).", "HSE06 single point, 4 runs (168 atoms): 760 to 1,526 s each on 16 vCPUs (AMD EPYC, Intel Xeon)."]}